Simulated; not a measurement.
{"formula": "Eu2IrGa3", "space_group": "P6_3/mmc", "property": "Bader charges", "method": {"name": "r²SCAN, with Bader's analysis of the density", "program": "our DFT code", "known_error": "In our tests on over 100 crystals, our DFT code's and VASP's mean charges of an element differed by 0.01 e in the median, and by about 0.3 e at most, in perchlorates, where our DFT code's match a calculation with all the electrons."}, "notes": ["A Bader charge is not an oxidation state: in a salt it's usually smaller, and in an alloy it also counts how the atoms share the space.", "Our own script averages the atoms' charges, and gives any maximum of the density on a bond between two like atoms of a non-metal or metalloid to those atoms.", "Electrons between the atoms, as in an electride, count as an atom's unless the density has a maximum there.", "The values leave out spin–orbit coupling.", "The remaining notes are on the crystal's structure and ground state.", "r²SCAN puts Eu's filled 4f levels too high, which narrows the gap of a compound of divalent Eu or closes it, and its volume can be 5% too small.", "r²SCAN can choose the wrong magnetic order in a metal."], "caution": "The crystal's structure or ground state is in some doubt; see the notes after the results.", "structure": {"cell": {"a": 5.634, "c": 8.651}, "sites": [["Eu", "4f", "1/3", "2/3", 0.0526], ["Ir", "2a", 0, 0, 0], ["Ga", "6h", 0.8406, 0.6812, 0.25]], "relaxed_in": "r²SCAN", "starting_structure": "a measured one from the Crystallography Open Database"}, "values": {"mean_charges_e": {"Eu": 1.2, "Ir": -1.52, "Ga": -0.29}, "mean_basin_volumes_Å3": {"Eu": 19.1, "Ir": 24.8, "Ga": 18.6}}, "ground_state": {"method": "r²SCAN", "program": "our DFT code", "energy_above_hull_meV_per_atom": 0, "magnetic_order": "antiferromagnetic", "kind_of_order_is_decided_in_this_method": false}, "notes_on_the_results": {"notes": ["The remaining notes are on the crystal's structure and ground state.", "The magnetic order is undecided, since the lowest states are too close to rank with confidence.", "Spin–orbit coupling takes the ground state's density of states at the Fermi level from 0.81 to 0.99 per eV per atom. So large a change may come from a sharp peak, and is then unreliable."]}, "run_times": {"this_property": ["Our DFT code, r²SCAN single point with Bader charges (24 atoms, 300 k-points, spin-polarised): 3.7 min on 16 vCPUs (AMD EPYC)."]}}